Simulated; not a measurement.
{"formula": "In2(CN2)3", "space_group": "R-3c", "property": "Seebeck coefficient against doping and temperature", "of": {"carriers": "electrons"}, "method": {"name": "Boltzmann equation at a constant relaxation time, on HSE06's bands with spin–orbit coupling, as our own script fitted them to its levels and r²SCAN's", "program": "The DFT code and BoltzTraP2 26.3.1", "known_error": "In our only tests with gaps over 1 eV in r²SCAN, on three oxides and TiCoSb, whose gaps reach 2.2 eV, it fell short of all 14 measured coefficients, typically by a third. Our checks add no k-points between the lines that a note describes, so a value can occasionally be off by several times what they show, above all where many bands cross near an edge, as in a supercell."}, "notes": ["Each mass is that of one parabolic band with as many electrons and the same conductivity or Seebeck coefficient.", "The values without an axis are for grains of all orientations side by side.", "While one sign of carrier conducts, the coefficient depends on how the relaxation time changes with energy, and not on its length. The second set of values has scattering in proportion to the density of states, which in doped crystals missed measurements by more, nearly always falling short, and sometimes had the wrong sign.", "The highest power factor is sought among the dopings of 10¹⁷ to 10²¹ per cm³ that give the coefficient the carriers' own sign, and leave the Fermi level within 0.5 eV of the gap.", "Doping only moves the Fermi level in the static crystal's bands, which is crude at 10²¹ per cm³. Phonon drag and polarons are left out, and whether the crystal can be so doped or so heated isn't calculated.", "The remaining notes are on the crystal's structure and ground state.", "The gap in r²SCAN is typically 20 to 30% too narrow, by our tests."], "values": {"net_doping_per_cm3": [1e+18, 1e+19, 1e+20, 1e+21], "seebeck_coefficient_microvolt_per_K": {"300 K": [-477, -282, -112, -29], "600 K": [-569, -371, -185, -56], "900 K": [-623, -425, -234, -82]}, "seebeck_coefficient_with_scattering_by_density_of_states_microvolt_per_K": {"300 K": [-430, -237, -78, -13], "600 K": [-519, -322, -140, -27], "900 K": [-570, -373, -184, -41]}, "seebeck_coefficient_by_axis_microvolt_per_K": {"a": {"300 K": [-475, -280, -110, -28], "600 K": [-566, -369, -182, -55], "900 K": [-620, -423, -231, -80]}, "c": {"300 K": [-478, -283, -113, -29], "600 K": [-570, -373, -186, -57], "900 K": [-625, -427, -235, -82]}}, "conductivity_over_relaxation_time_1e18_per_ohm_m_s": {"300 K": [0.037, 0.37, 3.6, 31], "600 K": [0.036, 0.35, 3.5, 30], "900 K": [0.034, 0.34, 3.4, 30]}, "conductivity_over_relaxation_time_by_axis_1e18_per_ohm_m_s": {"a": {"300 K": [0.021, 0.21, 2.1, 17], "600 K": [0.02, 0.2, 2.0, 17], "900 K": [0.019, 0.19, 1.9, 16]}, "c": {"300 K": [0.068, 0.67, 6.6, 59], "600 K": [0.066, 0.66, 6.5, 58], "900 K": [0.064, 0.64, 6.3, 57]}}, "fermi_level_above_the_conduction_band_bottom_eV": {"300 K": [-0.08, -0.01, 0.08, 0.37], "600 K": [-0.21, -0.09, 0.05, 0.37], "900 K": [-0.37, -0.19, 0.01, 0.35]}, "conductivity_mass_in_electron_masses": {"300 K": [0.77, 0.77, 0.79, 0.91], "600 K": [0.79, 0.79, 0.81, 0.92], "900 K": [0.82, 0.82, 0.84, 0.95]}, "seebeck_mass_in_electron_masses": {"300 K": [0.88, 0.88, 0.89, 0.96], "600 K": [0.9, 0.9, 0.91, 0.96], "900 K": [0.91, 0.91, 0.92, 0.95]}, "highest_power_factor_over_relaxation_time_1e10_W_per_m_K2_s": {"300 K": 4.6, "600 K": 13, "900 K": 23}, "doping_at_that_power_factor_per_cm3": {"300 K": 7e+19, "600 K": 2e+20, "900 K": 4e+20}, "seebeck_coefficient_at_that_power_factor_microvolt_per_K": {"300 K": -131, "600 K": -132, "900 K": -136}, "gap_of_these_bands_eV": 3.36}, "structure": {"cell": {"a": 6.094, "c": 28.914}, "sites": [["In", "12c", 0, 0, 0.1638], ["C", "18e", 0.303, 0, 0.25], ["N", "36f", 0.0047, 0.3987, 0.9574]], "relaxed_in": "r²SCAN", "starting_structure": "a calculated one from the Alexandria database"}, "ground_state": {"method": "r²SCAN", "program": "dft", "energy_above_hull_meV_per_atom": 0, "magnetic_order": "none"}, "notes_on_the_results": {"notes": ["The bands are r²SCAN's, corrected by a fit to HSE06's own levels at 34 k-points. Near the edges the fit misses a point that is left out of it by about 1 meV, on average.", "The bands have a gap of 3.36 eV, against a gap of 2.63 eV in r²SCAN with spin–orbit coupling.", "Within 0.3 eV of their bottom, the conduction bands have minima at Γ (one valley).", "The sums count the calculated bands' states within 1.2 eV of the band edges, with BoltzTraP2's limit on the Fermi function's argument (fd._FD_XMAX) set to 60. For the second set, our script finds the mean squared velocity at each energy in bins of 0.005 meV, on up to eight randomly shifted k-meshes.", "BoltzTraP2 interpolated the bands from 408 k-points that symmetry leaves distinct, and misses further points near the edges by about 1 meV. The crystal's lattice planes lie up to 9.6 Å apart, so each k-point near a band edge was put on a line of 16 across the zone, at right angles to those planes. As a check, the sums were repeated with lines of half as many, and with a Fourier series that is smoother from one line to the next, each time with other random shifts. That changes the given tables of Seebeck coefficients and conductivities by 5% or less, with a coefficient's size taken as at least 86 μV/K and at most 500."]}, "run_times": {"this_property": ["r²SCAN+SOC single point with band energies, 6 runs (22 atoms, 32 k-points): from 8 s (bands at 4 k-points) to 44 s (bands at 81 k-points) on 16 vCPUs (AMD EPYC), summing to 1.8 min.", "Gaussian-process model of a hybrid's correction to the bands, 3 runs: 1 to 2 s each on 4 vCPUs (Intel Xeon), summing to 4 s.", "HSE06+SOC single point with band energies, 2 runs (22 atoms, 16 k-points, light settings): 3.7 min (bands at 12 k-points) and 4.3 min (bands at 18 k-points) on 16 vCPUs.", "r²SCAN+SOC single point with band energies, 3 runs (22 atoms, 32 k-points): from 82 s (bands at 95 k-points) to 1.8 min (bands at 94 k-points) on 16 vCPUs (Intel Xeon), summing to 4.8 min.", "BoltzTraP2, band interpolation and Boltzmann transport, 3 runs (22 atoms, 9 bands): from 20 s to 22 s (both of those: 408 irreducible k-points) on 4 vCPUs (AMD EPYC), summing to 64 s.", "BoltzTraP2, band interpolation and search for valleys (22 atoms, 9 bands, 131 irreducible k-points): 4 s on 4 vCPUs (AMD EPYC).", "Together these used 4.0 vCPU-hours."]}}